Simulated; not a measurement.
{"formula": "Sr4Ag5Zn2", "space_group": "P2/m", "property": "optical response and colour of a metal", "method": {"name": "r²SCAN", "program": "dft", "known_error": "In our tests on 21 metals, its reflectance near 633 nm missed the measured one by 4 percentage points in the median, but by 19 to 28 in copper, TiN and AuAl₂, and in an earlier test by 38 in VN."}, "notes": ["The spectrum is that of independent particles, without local fields or spin–orbit coupling. The free electrons' damping isn't calculated, but taken as 0.1 eV. The transitions between bands are smeared by 0.1 eV, and their lifetimes, which would smooth peaks and dips, are left out.", "A reflectance is a flat surface's at normal incidence, and the colour is that of its mirror reflection in daylight. They and ε are means over polarisations. The film is free-standing and has that mean ε, and the sunlight is AM1.5G. The sphere is far smaller than the wavelength, and a value for a range is a mean over photon energy. The dip is the lowest clear local minimum from 390 to 750 nm, and its place is only rough.", "r²SCAN puts the filled d bands of Ag too high, so any transitions from them begin too low, in a true metal by some tenths of an eV.", "The lowest plasmon is taken as the first energy at which ε₁ rises through zero with an ε₂ under 2, or under 5 if that zero is sharp. The strongest peak of energy loss can lie far higher. Over 8 eV ε₁ often grazes zero, so the plasmon can be many eV wide, and another zero could have counted. Its energy hasn't been tested against measurement."], "values": {"unscreened_plasma_energy_of_free_electrons_eV": 4.07, "least_unscreened_plasma_energy_over_polarisations_eV": 3.74, "polarisation_of_plasmon_and_onset": "in the direction in which the crystal conducts best", "lowest_plasmon_eV": 9.08, "interband_onset_eV": null, "reflectance_percent": {"450 nm": 61, "550 nm": 68, "633 nm": 67, "650 nm": 67}, "permittivity_at_633_nm": {"ε1": -11, "ε2": 12}, "dip_in_reflectance": {"wavelength_nm": 740, "reflectance_percent": 64}, "interband_ε2": {"0.5 eV": 77, "0.75 eV": 41, "1 eV": 27, "1.25 eV": 22, "1.5 eV": 16, "2 eV": 11, "3 eV": 4.2, "5 eV": 2.7}, "plasmonic_quality_−ε1/ε2_at_633_nm": 0.99, "colour_CIELAB": {"L*": 86, "a*": -2, "b*": 5, "C*": 5}, "sunlight_absorbed_by_an_opaque_piece_percent": 31, "daylight_through_a_10_nm_film_percent": 40, "width_of_hyperbolic_range_eV": 0.0, "absorption_of_a_small_sphere_in_water_um2_per_um3": {"400 to 700 nm": 31, "700 to 1350 nm": 6.8}, "mean_interband_ε2_from_800_to_2500_nm": 33}, "structure": {"cell": {"a": 7.558, "b": 4.527, "c": 8.645, "beta": 91.44}, "sites": [["Sr", "2m", 0.2384, 0, 0.3728], ["Sr", "2m", 0.2697, 0, 0.8684], ["Ag", "1b", 0, 0.5, 0], ["Ag", "2n", 0.0783, 0.5, 0.6508], ["Ag", "2n", 0.3736, 0.5, 0.1221], ["Zn", "2n", 0.4242, 0.5, 0.6261]], "relaxed_in": "r²SCAN", "starting_structure": "a calculated one from the Alexandria database"}, "ground_state": {"method": "r²SCAN", "program": "dft", "energy_above_hull_meV_per_atom": 52, "magnetic_order": "none"}, "notes_on_the_results": {"notes": ["The free electrons' plasma energy is 4.07 eV (4.3 along b, 4.2 nearly perpendicular to the bc plane and 3.7 at 4° from c). The plasmon is given for light polarised in the direction in which the crystal conducts best. That polarisation's ε₁ first rises through zero at 2.92 eV, but with an ε₂ of 5.7 that is too damped to count as a plasmon. The lowest zero that is sharp, or has little loss, is the plasmon at 9.08 eV.", "Up to 8 eV, the mean ε₂ of the transitions between bands has a local peak of 3.2 at 5.6 eV. For light polarised in the direction in which the crystal conducts best, the ε₂ of the transitions between bands is already over 1 at 0.3 eV, the lowest energy that is looked at, so no onset is given. A clear window, in which it stays under 1 just above the plasmon, is looked for only where the plasmon lies under 5 eV.", "At 633 nm, by axis, ε is −16 + 12i at 21° from a, −16 + 12i at 22° from c and −3.1 + 11i along b. Depending on the polarisation, the reflectance runs from 50 to 78%, a contrast of 27 points by the unrounded values.", "Between 0.5 and 5 eV, a small sphere of it in water absorbs with its most prominent peak at 3.60 eV, where its cross-section for each volume is 139 μm² per μm³ and ε is −3.3 + 2.0i for the polarisation that absorbs most. The sphere's plasmon needs ε₁ near −3.5 and a small ε₂.", "From 5.22 eV to 6.27 eV, ε₁ is negative for one polarisation and positive for another, and that is the widest of several such stretches. But to count as hyperbolic it has to be larger in size than ε₂ in both, and no such range is 0.05 eV wide. Within that stretch it comes nearest at 6.00 eV, where ε is −0.47 + 2.9i at 33° from a and 0.36 + 3.6i along b."]}, "run_times": {"this_property": ["r²SCAN single point with independent-particle optics (11 atoms, 210 k-points, 105-point k-mesh for the optics, 183 bands, k·p interpolation between the k-points): 45 s on 16 vCPUs (AMD EPYC)."]}}